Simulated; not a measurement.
{"formula": "BaMg2Ge2", "space_group": "P4/nmm", "property": "electric field gradients and quadrupole couplings", "method": {"name": "r²SCAN", "program": "dft", "known_error": "In our tests on 74 crystals, 83 quadrupole couplings of various elements lay typically 10% from the measured ones, and within 25% four times in five, though small ones can be far off."}, "notes": ["The gradients are for atoms at rest. Vzz is the tensor's principal value of largest size. A coupling is the size of eQVzz/h, for the isotope's tabulated quadrupole moment Q (Stone, IAEA, INDC(NDS)-0833, 2021). A site's number counts its element's sites in the structure's order."], "caution": "Some of these results are doubtful; see the notes after them.", "values": {"sites": {"Ba": {"Vzz_1e21_V_per_m2": 3.09, "asymmetry": 0.0, "isotope": "137Ba", "quadrupole_coupling_size_MHz": 17.6, "highest_NQR_line_MHz": 8.81}, "Mg1": {"Vzz_1e21_V_per_m2": 0.03}, "Mg2": {"Vzz_1e21_V_per_m2": -0.91, "asymmetry": 0.0, "Vzz_axis": "along c (towards a neighbouring Ge)", "isotope": "25Mg", "quadrupole_coupling_size_MHz": 4.36, "highest_NQR_line_MHz": 1.31}, "Ge1": {"Vzz_1e21_V_per_m2": -18.8, "asymmetry": 0.0, "isotope": "73Ge", "quadrupole_coupling_size_MHz": 89.3, "highest_NQR_line_MHz": 14.9}, "Ge2": {"Vzz_1e21_V_per_m2": -0.47, "asymmetry": 0.0, "isotope": "73Ge", "quadrupole_coupling_size_MHz": 2.23, "highest_NQR_line_MHz": 0.372}}}, "structure": {"origin_choice": 2, "cell": {"a": 4.666, "c": 11.38}, "sites": [["Ba", "2c", 0.25, 0.25, 0.254], ["Mg", "2a", 0.75, 0.25, 0], ["Mg", "2c", 0.25, 0.25, 0.6295], ["Ge", "2b", 0.75, 0.25, 0.5], ["Ge", "2c", 0.25, 0.25, 0.8659]], "relaxed_in": "r²SCAN", "starting_structure": "a guess, made by putting other elements into another crystal's structure, and relaxing or resizing it with learned potentials"}, "ground_state": {"method": "r²SCAN", "program": "dft", "energy_above_hull_meV_per_atom": 34, "magnetic_order": "none"}, "notes_on_the_results": {"notes": ["At Ba, Ge1 and Ge2, a coarser mesh of k-points may change the gradient by up to a quarter, or by 0.04 × 10²¹ V/m² where it is small.", "At Mg1 the asymmetry comes out as 0.00, with Vzz along c, and 25Mg's coupling and highest NQR line as 0.146 and 0.044 MHz. Only Vzz is given as a value, and it shows only that the gradient is near zero, since in a metal so small a one may be mostly the k-mesh's noise.", "The remaining notes are on the crystal's structure and ground state.", "The crystal lies 34 meV per atom above another structure of this formula, a measured one (COD 7222655) in space group I4/mmm."]}, "run_times": {"this_property": ["r²SCAN single point with electric field gradients, 2 runs (10 atoms): 11 s (768 k-points) and 22 s (1,620 k-points) on 16 vCPUs (Intel Xeon)."]}}